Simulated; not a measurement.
{"reaction": "[Ge(OH)₆]²⁻ + C₂H₄O₂ ⇌ [Ge(C₂H₃O₂)(OH)₅]²⁻ + H₂O", "what": "Exchange of hydroxide, oxide or water for C₂H₄O₂, to give Ge(IV) with 1 × acetate, at a net charge of −2", "ligand": {"name": "acetate", "as_a_neutral_molecule": "C₂H₄O₂", "SMILES_without_its_movable_protons,_and_with_its_donors_numbered": "[O-:1]C(C)=[O:2]"}, "about": "An equilibrium in water at 25 °C and infinite dilution, of the sort that decides what wet etches, cleans and polishes dissolve and keep in solution. A complex here has one central atom, and is given in its lowest form found, with whatever number of bound waters that has. Ions and ligands are crossed to fill series, so many of these species would really precipitate, polymerise or react further, or form too slowly to be seen, and none of that is considered.", "series": ["Exchange of hydroxide, oxide or water for C₂H₄O₂, to give M(IV) with 1 × acetate, at a net charge of −2", "Exchange of hydroxide, oxide or water for L, with a charge of 0, to give Ge(IV) with 1 × L, at a net charge of −2", "Exchange of hydroxide, oxide or water for C₂H₄O₂, to give Ge(IV) with n × acetate, at a net charge of −2", "Exchange of hydroxide, oxide or water for C₂H₄O₂, to give Ge(IV) with 1 × acetate, at a net charge of q"], "method": {"solvent": "There are two models of the water, both inside a continuum. The fuller one gives each solute 12 explicit outer waters, beyond any that are bound to its centre. The other has no outer waters. The continuum has no hydrogen bonds, and hydrates small or highly charged ions too weakly, so without outer waters a reaction that neutralises charge is often too favourable by many powers of ten.", "structures": "The learned potential OrbMol-v2, with a cheap continuum and corrections from DFT, searched the number of bound waters, the donors, the protons' places, the shape and the conformation. The lowest forms were then relaxed in B3LYP-D4 by PySCF, in C-PCM water with SMD's radii, with def2-SVP on H to F, def2-TZVP on heavier atoms (less the main groups' f functions), and diffuse functions on N, chalcogens and halogens. They were ranked by their free energy in ωB97M-V, the main method, less 8 kJ/mol for each bound water, which is our estimate of its gain from outer waters. The lowest was given outer waters, as were any close second and any likely form with one or two more bound waters, which may last only among outer ones. The lowest of those was then taken, by that method and the potential's vibrations, or by DFT's own where those were in doubt. It's used in every method. The model with no outer waters uses the form from which that cluster was begun, which needn't be its own lowest. Except under its clusters, a species is described below as it is with no outer waters.", "outer_waters": "The learned potential searched about 250 arrangements of the outer waters on that form, and B3LYP-D4 relaxed the whole of the likeliest cluster in which the solute keeps its protons and ligands. Its vibrations are from one-sided differences of DFT's forces, less the potential's estimate of their anharmonic error. A solute X has the chemical potential of X(H₂O)₁₂, less that of (H₂O)₁₂ at a twelfth of the liquid's concentration. One minimum so stands for the liquid's many arrangements. Bound waters may come off as it relaxes, which leaves more than 12 outer ones, and those further ones are subtracted at water's own chemical potential. The solute's conformation isn't searched again among the waters, so it may keep an inner hydrogen bond that they would really open. A free ligand, or an ion with only water's ligands, usually has the mean of two or three independent searches. Any CCSD(T) value with outer waters is ωB97M-V's, plus what CCSD(T) changes in the reaction without them, in which each proton is for this counted as H₃O⁺ less H₂O. There is none if a species has another form among the waters.", "free_energies": "All methods share the terms for nuclear motion: a rigid rotor with B3LYP-D4's unscaled harmonic vibrations, from differences of its forces, with Grimme's free-rotor entropy for modes under about 100 cm⁻¹. Small imaginary wavenumbers, which waters' nearly free turns often give, count as real. The terms include the spin's multiplicity and the symmetry number, which for a complex and its clusters is that of its donors on the nearest ideal polyhedron, halved if it's chiral and its ligand isn't. A linear complex has the whole molecule's, if that is larger. Other forms, conformers and orbital degeneracy aren't counted. Solutes are at 1 mol/L, and water is the pure liquid.", "energies": "Final energies are single points by PySCF, in the def2-TZVPD basis with density fitting, in SMD's continuum of water at 25 °C, with SMD18's radii for Br and I and at least 2 Å for each metal. Elements past Kr have def2's scalar-relativistic core potentials, and there is no other relativity, no spin–orbit coupling and no counterpoise correction. The second continuum is C-PCM, with 1.2 times the van der Waals radii (1.32 Å for H, and at least 2.4 Å for metals) and no surface tensions. The values in a vacuum are on the same structures. There most ions with two or more negative charges don't bind their last electrons, which only the basis holds in. CCSD(T) is a composite estimate of its basis limit in a vacuum, with ωB97M-V's solvation energy added: Hartree–Fock in quadruple zeta, MP2's correlation extrapolated from triple and quadruple zeta (both by PySCF), and Psi4's DLPNO-CCSD(T) less its local MP2 in triple zeta, with its normal cut-offs, but for a tight one on pairs and looser ones on triples. The bases are jun-cc-pV(n+d)Z for H, B to F and Al to Cl, cc-pwCVnZ for the d block, and aug-cc-pwCVnZ less its highest diffuse shell for the heavier p block, with core potentials from Cu on. The d block's outer cores and the heavier p block's d shells are correlated, and other cores are frozen. On 14 small reactions of ours, the local approximation was 0.014 eV (0.6% of their mean size) from canonical CCSD(T) on average, and at most 0.04 eV (3%), and bound every complex a little too weakly.", "water": "With outer waters, a water molecule's chemical potential is the step from (H₂O)₁₂ to (H₂O)₁₃, by the means of about 16 searches of each. Without them, it's that of one molecule in the continuum, at 55.34 mol/L.", "properties": "Charges, spins and Wiberg's bond orders are of ωB97M-V's orbitals in SMD, in intrinsic atomic orbitals that are built on the free atoms' Hartree–Fock orbitals. The frontier levels are that calculation's too, where the lowest empty one is often a diffuse state, and the dipole is about the centre of mass.", "tests": "Of 464 species that were searched again with twice the starts, 13 came out over 14 kJ/mol lower with outer waters, which is 2.5 powers of ten in a constant, and 13 as much higher. The largest fall was 25 kJ/mol. Of 925 searches of outer waters on ions that had several, 1 ended over 25 kJ/mol above their middle one, or the lower of two. Such a stray is left out, but wouldn't be noticed in a complex with a ligand, which nearly always has only one. In 189 reactions with no outer waters, ωB97M-V/def2-QZVPPD was 2.9 kJ/mol from the main method on average (4.2% of their free energies' mean size). In 189 reactions with no outer waters, ωB97M-V by Psi4 was 0.9 kJ/mol from the main method on average (1.3% of their free energies' mean size).", "runs": "The runs below include those on rival forms, whose warnings needn't apply to the forms that are used."}, "results": [{"model": "with 12 outer waters", "equation": "[Ge(OH)₆]²⁻ + C₂H₄O₂ ⇌ [Ge(C₂H₃O₂)(OH)₅]²⁻ + H₂O", "known_error": "We found too few measured constants of this sort to check it. As a rough guide, this is the check of our binding constants. Against 553 binding constants that were measured, or follow from measured constants, ωB97M-V's values with 12 outer waters were 2.5 powers of ten off on average (50% of their mean size), with a mean error of +1.8.", "scatter": "Independent searches of one solute's outer waters scatter by about 6 kJ/mol, which here is a standard deviation of about 1.3 in the value.", "log₁₀ K of exchange": {"ωB97M-V": 5.3, "PBE0-D3(BJ)": 4.8, "r²SCAN-D4": 3.9, "CCSD(T)": 6.1}, "agreement": "The 4 methods agree in sign, and span 2.2, or 42% of ωB97M-V's value. They share the structures and the model of the water, whose errors aren't in that spread."}, {"model": "with no outer waters", "equation": "[Ge(OH)₆]²⁻ + C₂H₄O₂ ⇌ [Ge(C₂H₃O₂)(OH)₅]²⁻ + H₂O", "known_error": "We found too few measured constants of this sort to check it. As a rough guide, this is the check of our binding constants. Against 553 binding constants that were measured, or follow from measured constants, ωB97M-V's values with no outer waters were 9.3 powers of ten off on average (185% of their mean size), with a mean error of +9.3.", "log₁₀ K of exchange": {"ωB97M-V": 6.9, "PBE0-D3(BJ)": 7.0, "r²SCAN-D4": 7.1, "LC-ωPBE-D3(BJ)": 6.9, "CCSD(T)": 7.6}, "agreement": "The 5 methods agree in sign, and span 0.7, or 10% of ωB97M-V's value. They share the structures and the model of the water, whose errors aren't in that spread.", "in_another_continuum": {"ωB97M-V in C-PCM": 8.3}}], "free_energy's_parts_kJ_per_mol": {"ωB97M-V energy in a vacuum": -102.8, "ωB97M-V SMD solvation": 51.2, "B3LYP-D4 nuclear motion, with spin and symmetry": 12.2, "total with no outer waters": -39.4, "ωB97M-V change to the model with outer waters": 9.1, "total with 12 outer waters": -30.3}, "species": [{"species": "[Ge(OH)₆]²⁻", "spin": "singlet", "coordination_number": 6, "shape": "octahedral", "bonds_to_the_centre": [{"donor": "OH", "B3LYP-D4_lengths_Å": [1.923, 1.923, 1.924, 1.924, 1.924, 1.924], "ωB97M-V_bond_orders": [0.54, 0.54, 0.54, 0.54, 0.54, 0.54]}], "ωB97M-V_charges_e": {"Ge": 1.64, "OH, on average": -0.61}, "most_positive_proton": {"on": "O", "ωB97M-V_charge_e": 0.369, "B3LYP-D4_bond_length_Å": 0.968}, "ωB97M-V_levels_eV": {"highest filled": -9.726, "lowest empty": 0.835}, "ωB97M-V_dipole_D": 0.03, "ωB97M-V_SMD_solvation_energy_kJ_per_mol": -951.3, "CCSD_T1_diagnostic": 0.0153, "B3LYP-D4_zero_point_energy_kJ_per_mol": 206.8, "B3LYP-D4_symmetric_stretch_of_the_bonds_to_the_centre_cm⁻¹": 544, "symmetry_number": 24, "searched": {"relaxations by the learned potential": 264, "constitutions ranked by DFT": 7, "forms that DFT began to relax": 6}, "its_clusters_with_outer_waters": [{"hydrogen_bonds_given_to_the_outer_waters": 4, "hydrogen_bonds_taken_from_them": 10, "ωB97M-V_charge_on_them_e": -0.78, "B3LYP-D4_bonds_to_the_centre_Å": {"OH": [1.905, 1.908, 1.915, 1.922, 1.926, 1.935]}, "ωB97M-V_chemical_potential_less_that_with_no_outer_waters_kJ_per_mol": -42.0}, {"hydrogen_bonds_given_to_the_outer_waters": 4, "hydrogen_bonds_taken_from_them": 10, "ωB97M-V_charge_on_them_e": -0.8, "B3LYP-D4_bonds_to_the_centre_Å": {"OH": [1.906, 1.907, 1.912, 1.922, 1.925, 1.933]}, "ωB97M-V_chemical_potential_less_that_with_no_outer_waters_kJ_per_mol": -44.6}, {"hydrogen_bonds_given_to_the_outer_waters": 2, "hydrogen_bonds_taken_from_them": 10, "ωB97M-V_charge_on_them_e": -0.8, "B3LYP-D4_bonds_to_the_centre_Å": {"OH": [1.903, 1.911, 1.911, 1.919, 1.929, 1.93]}, "ωB97M-V_chemical_potential_less_that_with_no_outer_waters_kJ_per_mol": -47.6}]}, {"species": "C₂H₄O₂", "spin": "singlet", "the_ligands'_movable_protons_are_on": {"carboxyl O": 1}, "most_positive_proton": {"on": "O", "ωB97M-V_charge_e": 0.427, "B3LYP-D4_bond_length_Å": 0.976}, "ωB97M-V_most_negative_donor's_charge_e": -0.61, "ωB97M-V_levels_eV": {"highest filled": -10.77, "lowest empty": 0.988}, "ωB97M-V_dipole_D": 2.73, "ωB97M-V_SMD_solvation_energy_kJ_per_mol": -27.4, "CCSD_T1_diagnostic": 0.0145, "B3LYP-D4_zero_point_energy_kJ_per_mol": 159.4, "symmetry_number": 1, "searched": {"relaxations by the learned potential": 132, "constitutions ranked by DFT": 1, "forms that DFT began to relax": 3}, "its_clusters_with_outer_waters": [{"hydrogen_bonds_given_to_the_outer_waters": 1, "hydrogen_bonds_taken_from_them": 2, "ωB97M-V_charge_on_them_e": 0.03, "ωB97M-V_chemical_potential_less_that_with_no_outer_waters_kJ_per_mol": 9.3}, {"hydrogen_bonds_given_to_the_outer_waters": 1, "hydrogen_bonds_taken_from_them": 3, "ωB97M-V_charge_on_them_e": -0.03, "ωB97M-V_chemical_potential_less_that_with_no_outer_waters_kJ_per_mol": 13.1}, {"hydrogen_bonds_given_to_the_outer_waters": 1, "hydrogen_bonds_taken_from_them": 2, "ωB97M-V_charge_on_them_e": 0.03, "ωB97M-V_chemical_potential_less_that_with_no_outer_waters_kJ_per_mol": 9.5}]}, {"species": "[Ge(C₂H₃O₂)(OH)₅]²⁻", "spin": "singlet", "coordination_number": 6, "shape": "octahedral", "opposite_each_other": ["OH and OH", "OH and OH", "OH and carboxyl O of C₂H₃O₂"], "bonds_to_the_centre": [{"donor": "carboxyl O of C₂H₃O₂", "B3LYP-D4_lengths_Å": [2.187], "ωB97M-V_bond_orders": [0.3]}, {"donor": "OH", "B3LYP-D4_lengths_Å": [1.88, 1.881, 1.889, 1.898, 1.9], "ωB97M-V_bond_orders": [0.59, 0.58, 0.58, 0.58, 0.58]}], "ωB97M-V_charges_e": {"Ge": 1.64, "C₂H₃O₂": -0.71, "OH, on average": -0.59}, "most_positive_proton": {"on": "O", "ωB97M-V_charge_e": 0.378, "B3LYP-D4_bond_length_Å": 0.968}, "ωB97M-V_levels_eV": {"highest filled": -9.744, "lowest empty": 0.882}, "ωB97M-V_dipole_D": 8.06, "ωB97M-V_SMD_solvation_energy_kJ_per_mol": -896.7, "CCSD_T1_diagnostic": 0.0154, "B3LYP-D4_zero_point_energy_kJ_per_mol": 307.9, "symmetry_number": 4, "searched": {"relaxations by the learned potential": 352, "constitutions ranked by DFT": 16, "forms that DFT began to relax": 8}, "B3LYP-D4_harmonic_wavenumbers_cm⁻¹": "13i 37 74 106 132 164 181 187 204 223 266 274 278 292 299 302 319 406 429 460 487 511 533 544 569 623 666 853 864 899 922 934 1017 1023 1045 1342 1406 1422 1444 1564 3041 3123 3156 3689 3708 3810 3816 3818", "B3LYP-D4_atoms_Å": "Ge 0.000 0.000 0.000; O -0.997 0.792 -1.778; C -1.922 1.676 -1.798; C -2.471 2.034 -3.165; O -2.390 2.223 -0.768; H -1.649 2.193 -3.877; H -3.070 1.186 -3.537; H -3.109 2.926 -3.119; O 0.845 -0.699 1.529; O 1.582 0.224 -1.006; O -0.121 -1.687 -0.822; O 0.133 1.790 0.616; O -1.747 -0.211 0.714; H 0.899 0.003 2.193; H 1.862 1.142 -0.889; H -0.977 -2.064 -0.575; H -0.698 2.235 0.374; H -2.261 0.571 0.452", "its_clusters_with_outer_waters": [{"hydrogen_bonds_given_to_the_outer_waters": 1, "hydrogen_bonds_taken_from_them": 10, "ωB97M-V_charge_on_them_e": -0.77, "B3LYP-D4_bonds_to_the_centre_Å": {"carboxyl O of C₂H₃O₂": [2.07], "OH": [1.886, 1.891, 1.892, 1.894, 1.908]}, "ωB97M-V_chemical_potential_less_that_with_no_outer_waters_kJ_per_mol": -34.0}], "the_first_cluster's_B3LYP-D4_atoms_Å": "Ge 0.000 0.000 0.000; O -0.996 1.092 -1.449; C -1.897 1.982 -1.265; C -2.496 2.617 -2.496; O -2.288 2.339 -0.124; H -2.099 2.174 -3.417; H -3.591 2.504 -2.467; H -2.279 3.697 -2.481; O 0.925 -0.993 1.319; O 1.574 0.349 -0.978; O -0.230 -1.476 -1.165; O 0.192 1.620 0.990; O -1.654 -0.395 0.827; H 0.582 -0.750 2.192; H 2.011 1.151 -0.639; H -0.992 -1.988 -0.855; H -0.643 2.115 0.893; H -2.250 0.369 0.764; O 2.774 5.511 0.433; H 2.680 4.524 0.438; H 2.670 5.771 1.360; O -0.673 -1.213 -3.813; H -0.446 -2.078 -4.185; H -0.533 -1.312 -2.832; O 3.600 -1.377 -1.273; H 4.172 -1.049 -1.982; H 2.844 -0.724 -1.211; O 1.646 -3.391 -1.564; H 0.946 -2.695 -1.469; H 2.469 -2.861 -1.522; O -2.063 -3.110 1.050; H -2.005 -2.125 1.032; H -1.127 -3.403 1.080; O 1.533 0.558 -3.722; H 1.564 0.530 -2.735; H 0.783 -0.039 -3.926; O 3.777 1.471 2.471; H 3.822 0.548 2.119; H 2.912 1.497 2.941; O 2.527 2.788 0.362; H 1.607 2.514 0.621; H 3.087 2.374 1.062; O 1.171 1.503 3.493; H 0.745 1.562 2.594; H 0.918 2.320 3.948; O 0.754 -3.697 1.151; H 1.102 -3.826 0.244; H 0.836 -2.715 1.266; O 3.624 -1.127 1.522; H 3.878 -1.223 0.581; H 2.632 -1.086 1.473; O -4.205 4.264 0.136; H -3.510 3.565 0.046; H -4.323 4.372 1.092"}], "run_times": ["a search by a learned potential (OrbMol-v2, with a cheap continuum), with single points by B3LYP-D4 in C-PCM water in PySCF, 3 runs (3 to 13 atoms): 18 to 113 s each on 8 vCPUs (AMD EPYC).", "relaxation of the likeliest forms by B3LYP-D4 in C-PCM water, in PySCF, 2 runs (13 to 18 atoms): 127 to 476 s each on 8 vCPUs (AMD EPYC, Intel Xeon).", "a search by a learned potential (OrbMol-v2, with a cheap continuum), with single points and forces by B3LYP-D4 in C-PCM water in PySCF, 3 runs (13 to 18 atoms): 103 to 279 s each on 8 vCPUs (AMD EPYC, Intel Xeon).", "relaxation of the likeliest forms by B3LYP-D4 in C-PCM water, in PySCF, 2 runs (3 to 8 atoms): 17 to 38 s each on 4 vCPUs (AMD EPYC).", "vibrations by B3LYP-D4 in C-PCM water, in PySCF, 2 runs (3 to 8 atoms): 5 to 56 s each on 4 vCPUs (AMD EPYC).", "def2-TZVPD single points in PySCF, in four functionals in SMD water, and in ωB97M-V also in C-PCM and a vacuum, 11 runs (3 to 18 atoms): 11 to 520 s each on 4 vCPUs (AMD EPYC, Intel Xeon).", "vibrations by B3LYP-D4 in C-PCM water, in PySCF, 2 runs (13 to 18 atoms): 119 to 282 s each on 16 vCPUs (AMD EPYC, Intel Xeon).", "a search of outer waters by a learned potential (OrbMol-v2, with a cheap continuum), 7 runs (44 to 54 atoms): 580 to 940 s each on 32 vCPUs (AMD EPYC, Intel Xeon).", "relaxation with outer waters by B3LYP-D4 in C-PCM water, in PySCF, 7 runs (44 to 54 atoms): 288 to 1,271 s each on 16 vCPUs (AMD EPYC, Intel Xeon).", "vibrations with outer waters by B3LYP-D4 in C-PCM water, in PySCF, 11 runs (44 to 54 atoms): 1,165 to 2,724 s each on 32 vCPUs (AMD EPYC, Intel Xeon).", "def2-TZVPD single points in PySCF, in three functionals in SMD water, 3 runs (49 atoms): 941 to 946 s each on 16 vCPUs (AMD EPYC).", "def2-TZVPD single points in PySCF, in three functionals in SMD water, 3 runs (44 atoms): 1,020 to 1,484 s each on 8 vCPUs (AMD EPYC, Intel Xeon).", "def2-TZVPD single points in PySCF, in three functionals in SMD water (54 atoms): 991 s on 32 vCPUs (AMD EPYC)."]}